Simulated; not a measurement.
{"formula": "Y2CoGa", "space_group": "Amm2", "property": "magnetic ordering temperature, exchange couplings and magnons", "method": {"name": "r²SCAN linear response, with a classical Monte Carlo", "program": "The DFT code and UppASD 6.0.2"}, "notes": ["These values belong to the calculated collinear order, which may well not be the real one, and another order would have others.", "The spins are turned slightly, with all the electrons free to relax, and the energy is mapped on E = −Σ J e·e over pairs of unit vectors, so a positive J favours parallel spins.", "The Curie–Weiss temperature is much rougher than an ordering temperature, and can have the wrong sign where couplings compete.", "A coupling's neighbours are the number of such pairs that an atom of its first site has, on average.", "An element's sites are numbered as they come in the structure.", "The remaining notes are on the crystal's structure and ground state.", "r²SCAN puts the magnetic metals Cr, Fe and Co too low in energy beside many of their compounds, so one that has been made can seem unstable, most of all where that element is among its competing phases.", "r²SCAN can give a metal moments that are too large, or that the real one lacks, and can choose the wrong order."], "caution": "The crystal's structure or ground state is in some doubt; see the notes after the results.", "values": {"curie_temperature_K": 265, "mean_field_temperature_K": 372, "curie_weiss_temperature_K": 372, "model_keeps_the_order": true, "magnon_bandwidth_meV": 208, "spin_wave_stiffness_meV_Å2": 695, "exchange_stiffness_pJ_per_m": 2.4, "mean_spins_by_hirshfeld_partitioning_μB": {"Co": 1.42}, "chief_couplings": [{"pair": "Co–Co", "distance_Å": 3.79, "neighbours": 2, "J_meV": 21.1}, {"pair": "Co–Co", "distance_Å": 4.31, "neighbours": 2, "J_meV": 8.5}, {"pair": "Co–Co", "distance_Å": 5.74, "neighbours": 4, "J_meV": 2.6}, {"pair": "Co–Co", "distance_Å": 5.78, "neighbours": 4, "J_meV": 3.6}, {"pair": "Co–Co", "distance_Å": 7.21, "neighbours": 8, "J_meV": 1.2}, {"pair": "Co–Co", "distance_Å": 7.58, "neighbours": 2, "J_meV": 5.3}, {"pair": "Co–Co", "distance_Å": 8.72, "neighbours": 4, "J_meV": 1.5}]}, "structure": {"cell": {"a": 4.307, "b": 3.792, "c": 10.916}, "sites": [["Y", "2a", 0, 0, 0], ["Y", "2b", 0.5, 0, 0.2859], ["Co", "2a", 0, 0, 0.7054], ["Ga", "2b", 0.5, 0, 0.5762]], "relaxed_in": "r²SCAN", "starting_structure": "a calculated one from the Open Quantum Materials Database"}, "ground_state": {"method": "r²SCAN", "program": "dft", "energy_above_hull_meV_per_atom": 106, "magnetic_order": "ferromagnetic", "kind_of_order_is_decided_in_this_method": false}, "notes_on_the_results": {"notes": ["In this calculation it is a metal. The moments on Y1 (0.22 μB) and Y2 (0.38 μB) count as induced, and not as spins. Induced moments are by Hirshfeld's partitioning. The spins of Co are given the atoms' own moments, by Hirshfeld's partitioning, since the DFT code's figure for the moment that turns with each is much smaller, or of the other sign. The magnons depend on that choice, and are rough.", "All of one atom's couplings add up to: Co +96.3 meV. The model fades them out between 12 and 24 Å, and each sum is of the faded ones, though the chief couplings are given whole.", "In the model this order is stable against every small turn, so no spiral, canting or other order lies lower.", "The magnons are from linear spin-wave theory without anisotropy. Their stiffness is the geometric mean of three principal values that run from 400 to 2100 meV Å². The stiffness is for the crystal's own net moment, which is 0.55 times the sum of the model's spins. The higher magnons would be broadened by the electrons' spin flips.", "The response is on a k-mesh of 1,296 points, with a smearing of 0.1 eV.", "A metal's distant couplings converge slowly. In our test on 142 metals of up to 16 atoms, by the force theorem, a k-mesh 1.5 times as fine, with the couplings faded out by 36 Å, changed the mean-field temperature by a median 1%. It changed those stiffnesses and magnon speeds that we would give as values by a median 3%, and one in ten by over 14%, and it reversed the order's stability against small turns in 9 of the metals.", "The remaining notes are on the crystal's structure and ground state.", "The magnetic order is undecided, since the lowest states are too close to rank with confidence."]}, "run_times": {"this_property": ["r²SCAN single point (4 atoms, 200 k-points, spin-polarised, light settings): 15 s on 4 vCPUs (Intel Xeon).", "r²SCAN single point with exchange couplings (4 atoms, 1,296 k-points, spin-polarised): 13 min on 8 vCPUs (Intel Xeon).", "UppASD, classical Heisenberg Monte Carlo temperature scan with the model's ground state and spin waves (1 spin and 325 couplings per cell, supercells of some thousands of spins): 4.9 min on 2 vCPUs (AMD EPYC).", "Together these used 1.9 vCPU-hours."]}}